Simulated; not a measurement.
{"formula": "UPtGa", "space_group": "P-62m", "property": "altermagnetism and spin splitting", "method": {"name": "r²SCAN", "program": "dft", "known_error": "Its classing of a given order agreed with a second analysis for all 137 antiferromagnets in our tests, so it is as sure as the calculated order and structure."}, "notes": ["These values belong to the calculated collinear order, which may well not be the real one, and another order would have others.", "The values leave out spin–orbit coupling.", "The remaining notes are on the crystal's structure and ground state.", "A partly filled 5f shell has several states in r²SCAN, and a calculation can end in one that is up to 0.1 eV per atom above the lowest, with another gap and another ranking of the magnetic orders. In our tests, r²SCAN's volumes for metals with moments on uranium ran from 4% too small to 7% too large.", "The moments on uranium are the spins alone, without the orbital moment, which opposes the spin and is usually as large or larger. The real moments on uranium, and their order, may be quite different, and in many such metals they vanish.", "DFT can miss strong correlation in the 5f bands of uranium, so the real states at the Fermi level may be quite different.", "r²SCAN can give a metal moments that are too large, or that the real one lacks, and can choose the wrong order."], "caution": "The crystal's structure or ground state is in some doubt; see the notes after the results.", "values": {"is_altermagnet": false, "largest_spin_moment_within_a_sphere_μB": 2.24}, "structure": {"cell": {"a": 7.134, "c": 4.067}, "sites": [["U", "3f", 0.4185, 0, 0], ["Pt", "1a", 0, 0, 0], ["Pt", "2d", "1/3", "2/3", 0.5], ["Ga", "3g", 0.759, 0, 0.5]], "relaxed_in": "r²SCAN", "starting_structure": "a calculated one from the Materials Project"}, "ground_state": {"method": "r²SCAN", "program": "dft", "energy_above_hull_meV_per_atom": 0, "magnetic_order": "antiferromagnetic"}, "notes_on_the_results": {"notes": ["In the calculated order, spins are opposed in 2/3 of the U–U pairs at 3.71 Å and in all at 4.07 Å. The real crystal's pattern can be another.", "It isn't an altermagnet, since a translation takes one spin's atoms to the other's, which makes the two spins' bands the same at every k-point. None of the orders that were searched is one.", "The remaining notes are on the crystal's structure and ground state.", "Learned potentials relaxed some other structures of this formula and put them higher, and DFT didn't calculate them, so one may still be lower.", "In its magnetic order, a distortion shifts atoms by up to 0.02 Å, which is averaged out in the structure that is given."]}}